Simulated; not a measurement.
{"material": "amorphous AlScO₃ on 4H-SiC", "family": "amorphous insulators on GaN and silicon carbide", "design": {"channel": "4H-SiC", "host": "Al", "guest": "Sc", "share": 0.5, "nitrogen": 0}, "what": "one periodic stack of amorphous AlScO₃ and 4H-SiC(0001), with two interfaces", "formula": "Al21Sc21C120H24O75Si120", "method": "Quenched from the melt with the learned potential PET-MAD, and partly relaxed in r²SCAN with the channel's inner planes held. The barriers use this stack's line-up, HSE06 edges for the channel, and dielectric-dependent PBE0 edges for the vibrating glass. The channel is two mirrored halves, whose backs are capped with hydrogen and face each other across a gap.", "check_against_measurements": {"summary": "Barriers for holes were compared with 18 photoemission values from three groups, mostly of simple oxides on GaN. A change of insulator within one group's values was 0.63 eV off, against 1.03 eV for predicting no change, but among the metal oxides alone it was hardly better than predicting no change. Barriers for electrons failed the same check (1.6 eV off, no better than no change), and oxynitrides, the interface's own dipole and the other properties are unchecked.", "properties": {"barrier for holes": {"bar": "missed, with an error in a change of 0.63 eV, where 0.5 was allowed and predicting no change gives 1.03", "least_change_taken_as_resolved": "0.65 eV"}}, "failed": {"barrier for electrons": "an error in a change of 1.63 eV, against a bar of 0.50 and 1.60 for predicting no change"}}, "caveats": ["The hybrid's gaps of these glasses can miss those of real films by about 2 eV either way. Silica's is 9.9 eV against a measured 8.9 (Afanas'ev and Stesmans, 2000), and MgO's barriers on GaN are 2.3 eV for holes and 0.1 for electrons, against a measured 1.2 and 2.8 (Supardan and colleagues, 2019)."], "caution": "Some of these results are doubtful; see the notes after them.", "against_photoemission": "This very pair wasn't compared. In the check's Al₂O₃ on 4H-SiC, the insulator's conduction edge over the channel's valence edge is 0.82 eV below one group's measured value, and the barrier for holes is 0.71 eV above one group's measured value. In the check's Al₂Hf₂O₇ on 4H-SiC, the insulator's conduction edge over the channel's valence edge is 0.24 eV below one group's measured value, and the barrier for holes is 1.01 eV above one group's measured value. This design may miss by another amount.", "quench_ps": 14.1, "barriers_ev": {"electrons": 1.202, "holes": 2.194}, "r2scan_gap_at_one_k_point_ev": 2.45, "largest_force_left_ev_angstrom": 0.084, "structure_from_learned_potential": {"lattice_angstrom": [[9.228, 5.328, 0.0], [-9.228, 5.328, 0.0], [0.0, 0.0, 43.411]], "sites_fractional": [["Si", 0.0, 0.505, 0.6309], ["Si", 0.1674, 0.8339, 0.634], ["Si", 1.0, 0.0009, 0.631], ["Si", 0.1654, 0.336, 0.6293], ["Si", 0.3344, 0.6691, 0.6331], ["Si", 0.3316, 0.1697, 0.631], ["Si", 0.5002, 0.5032, 0.6326], ["Si", 0.6673, 0.8372, 0.6323], ["Si", 0.5018, 0.0029, 0.6321], ["Si", 0.6624, 0.3335, 0.6324], ["Si", 0.8328, 0.6697, 0.6323], ["Si", 0.8343, 0.1719, 0.6313], ["C", 0.1684, 0.6703, 0.6176], ["C", 0.3333, 0.0022, 0.6183], ["C", 0.1655, 0.1681, 0.6165], ["C", 0.3335, 0.5018, 0.6173], ["C", 0.5009, 0.8362, 0.6175], ["C", 0.498, 0.3354, 0.6171], ["C", 0.6664, 0.6701, 0.6174], ["C", 0.834, 0.0034, 0.6176], ["C", 0.6672, 0.1696, 0.6172], ["C", 0.8305, 0.5015, 0.6177], ["C", 0.0012, 0.8348, 0.6178], ["C", 0.9996, 0.3366, 0.6161], ["Si", 0.1673, 0.6677, 0.5739], ["Si", 0.3332, 1.0, 0.574], ["Si", 0.1665, 0.1667, 0.5729], ["Si", 0.3336, 0.5006, 0.5736], ["Si", 0.5001, 0.8337, 0.5738], ["Si", 0.4997, 0.3338, 0.5735], ["Si", 0.6664, 0.6672, 0.5738], ["Si", 0.8331, 0.0003, 0.5735], ["Si", 0.6668, 0.1672, 0.5735], ["Si", 0.8325, 0.5002, 0.5738], ["Si", 0.0003, 0.8332, 0.5738], ["Si", 0.9997, 0.3339, 0.5729], ["C", 0.1667, 0.5, 0.5589], ["C", 0.3333, 0.8333, 0.5589], ["C", 0.1667, 1.0, 0.5589], ["C", 0.3333, 0.3333, 0.5589], ["C", 0.5, 0.6667, 0.5589], ["C", 0.5, 0.1667, 0.5589], ["C", 0.6667, 0.5, 0.5589], ["C", 0.8333, 0.8333, 0.5589], ["C", 0.6667, 1.0, 0.5589], ["C", 0.8333, 0.3333, 0.5589], ["C", 0.0, 0.6667, 0.5589], ["C", 0.0, 0.1667, 0.5589], ["Si", 0.1667, 0.5, 0.5153], ["Si", 0.3333, 0.8333, 0.5153], ["Si", 0.1667, 1.0, 0.5153], ["Si", 0.3333, 0.3333, 0.5153], ["Si", 0.5, 0.6667, 0.5153], ["Si", 0.5, 0.1667, 0.5153], ["Si", 0.6667, 0.5, 0.5153], ["Si", 0.8333, 0.8333, 0.5153], ["Si", 0.6667, 1.0, 0.5153], ["Si", 0.8333, 0.3333, 0.5153], ["Si", 0.0, 0.6667, 0.5153], ["Si", 0.0, 0.1667, 0.5153], ["C", 0.1667, 0.6667, 0.5007], ["C", 0.3333, 0.0, 0.5007], ["C", 0.1667, 0.1667, 0.5007], ["C", 0.3333, 0.5, 0.5007], ["C", 0.5, 0.8333, 0.5007], ["C", 0.5, 0.3333, 0.5007], ["C", 0.6667, 0.6667, 0.5007], ["C", 0.8333, 0.0, 0.5007], ["C", 0.6667, 0.1667, 0.5007], ["C", 0.8333, 0.5, 0.5007], ["C", 0.0, 0.8333, 0.5007], ["C", 0.0, 0.3333, 0.5007], ["Si", 0.1667, 0.6667, 0.4573], ["Si", 0.3333, 0.0, 0.4573], ["Si", 0.1667, 0.1667, 0.4573], ["Si", 0.3333, 0.5, 0.4573], ["Si", 0.5, 0.8333, 0.4573], ["Si", 0.5, 0.3333, 0.4573], ["Si", 0.6667, 0.6667, 0.4573], ["Si", 0.8333, 0.0, 0.4573], ["Si", 0.6667, 0.1667, 0.4573], ["Si", 0.8333, 0.5, 0.4573], ["Si", 0.0, 0.8333, 0.4573], ["Si", 0.0, 0.3333, 0.4573], ["C", 1.0, 0.5, 0.4429], ["C", 0.1667, 0.8333, 0.4429], ["C", 0.0, 0.0, 0.4429], ["C", 0.1667, 0.3333, 0.4429], ["C", 0.3333, 0.6667, 0.4429], ["C", 0.3333, 0.1667, 0.4429], ["C", 0.5, 0.5, 0.4429], ["C", 0.6667, 0.8333, 0.4429], ["C", 0.5, 1.0, 0.4429], ["C", 0.6667, 0.3333, 0.4429], ["C", 0.8333, 0.6667, 0.4429], ["C", 0.8333, 0.1667, 0.4429], ["Si", 1.0, 0.5, 0.3993], ["Si", 0.1667, 0.8333, 0.3993], ["Si", 0.0, 0.0, 0.3993], ["Si", 0.1667, 0.3333, 0.3993], ["Si", 0.3333, 0.6667, 0.3993], ["Si", 0.3333, 0.1667, 0.3993], ["Si", 0.5, 0.5, 0.3993], ["Si", 0.6667, 0.8333, 0.3993], ["Si", 0.5, 1.0, 0.3993], ["Si", 0.6667, 0.3333, 0.3993], ["Si", 0.8333, 0.6667, 0.3993], ["Si", 0.8333, 0.1667, 0.3993], ["C", 0.1667, 0.6667, 0.3847], ["C", 0.3333, 0.0, 0.3847], ["C", 0.1667, 0.1667, 0.3847], ["C", 0.3333, 0.5, 0.3847], ["C", 0.5, 0.8333, 0.3847], ["C", 0.5, 0.3333, 0.3847], ["C", 0.6667, 0.6667, 0.3847], ["C", 0.8333, 0.0, 0.3847], ["C", 0.6667, 0.1667, 0.3847], ["C", 0.8333, 0.5, 0.3847], ["C", 0.0, 0.8333, 0.3847], ["C", 0.0, 0.3333, 0.3847], ["H", 0.1667, 0.6667, 0.3601], ["H", 0.3333, 0.0, 0.3601], ["H", 0.1667, 0.1667, 0.3601], ["H", 0.3333, 0.5, 0.3601], ["H", 0.5, 0.8333, 0.3601], ["H", 0.5, 0.3333, 0.3601], ["H", 0.6667, 0.6667, 0.3601], ["H", 0.8333, 0.0, 0.3601], ["H", 0.6667, 0.1667, 0.3601], ["H", 0.8333, 0.5, 0.3601], ["H", 0.0, 0.8333, 0.3601], ["H", 0.0, 0.3333, 0.3601], ["Si", 0.0037, 0.5005, 0.9985], ["Si", 0.1751, 0.8372, 0.9992], ["Si", 0.0013, 0.0005, 0.0005], ["Si", 0.1624, 0.3314, 0.9994], ["Si", 0.3374, 0.6669, 0.0009], ["Si", 0.3349, 0.1674, 0.0009], ["Si", 0.4989, 0.5023, 0.0005], ["Si", 0.6686, 0.8325, 0.9996], ["Si", 0.502, 0.0041, 0.0028], ["Si", 0.6644, 0.3323, 0.9985], ["Si", 0.8347, 0.667, 0.9997], ["Si", 0.8302, 0.1686, 0.0001], ["C", 0.1693, 0.668, 0.0137], ["C", 0.3342, 0.0019, 0.0158], ["C", 0.1673, 0.1674, 0.0142], ["C", 0.3306, 0.4976, 0.0146], ["C", 0.5035, 0.8349, 0.0144], ["C", 0.5009, 0.3357, 0.0139], ["C", 0.6677, 0.6674, 0.0149], ["C", 0.8333, 0.0007, 0.0137], ["C", 0.6675, 0.1704, 0.0157], ["C", 0.8341, 0.499, 0.0126], ["C", 0.0042, 0.834, 0.0137], ["C", 0.9988, 0.3333, 0.0143], ["Si", 0.1668, 0.6668, 0.0577], ["Si", 0.3329, 0.0001, 0.0586], ["Si", 0.1667, 0.1669, 0.058], ["Si", 0.3324, 0.4992, 0.0581], ["Si", 0.501, 0.8334, 0.0582], ["Si", 0.5005, 0.3339, 0.0579], ["Si", 0.6669, 0.6669, 0.0581], ["Si", 0.8329, 0.9999, 0.0578], ["Si", 0.6672, 0.1681, 0.0585], ["Si", 0.8334, 0.4994, 0.0572], ["Si", 0.001, 0.8334, 0.0577], ["Si", 0.9998, 0.3336, 0.0578], ["C", 0.1667, 0.5, 0.0724], ["C", 0.3333, 0.8333, 0.0724], ["C", 0.1667, 1.0, 0.0724], ["C", 0.3333, 0.3333, 0.0724], ["C", 0.5, 0.6667, 0.0724], ["C", 0.5, 0.1667, 0.0724], ["C", 0.6667, 0.5, 0.0724], ["C", 0.8333, 0.8333, 0.0724], ["C", 0.6667, 1.0, 0.0724], ["C", 0.8333, 0.3333, 0.0724], ["C", 0.0, 0.6667, 0.0724], ["C", 0.0, 0.1667, 0.0724], ["Si", 0.1667, 0.5, 0.116], ["Si", 0.3333, 0.8333, 0.116], ["Si", 0.1667, 1.0, 0.116], ["Si", 0.3333, 0.3333, 0.116], ["Si", 0.5, 0.6667, 0.116], ["Si", 0.5, 0.1667, 0.116], ["Si", 0.6667, 0.5, 0.116], ["Si", 0.8333, 0.8333, 0.116], ["Si", 0.6667, 1.0, 0.116], ["Si", 0.8333, 0.3333, 0.116], ["Si", 0.0, 0.6667, 0.116], ["Si", 0.0, 0.1667, 0.116], ["C", 0.1667, 0.6667, 0.1305], ["C", 0.3333, 0.0, 0.1305], ["C", 0.1667, 0.1667, 0.1305], ["C", 0.3333, 0.5, 0.1305], ["C", 0.5, 0.8333, 0.1305], ["C", 0.5, 0.3333, 0.1305], ["C", 0.6667, 0.6667, 0.1305], ["C", 0.8333, 0.0, 0.1305], ["C", 0.6667, 0.1667, 0.1305], ["C", 0.8333, 0.5, 0.1305], ["C", 0.0, 0.8333, 0.1305], ["C", 0.0, 0.3333, 0.1305], ["Si", 0.1667, 0.6667, 0.174], ["Si", 0.3333, 0.0, 0.174], ["Si", 0.1667, 0.1667, 0.174], ["Si", 0.3333, 0.5, 0.174], ["Si", 0.5, 0.8333, 0.174], ["Si", 0.5, 0.3333, 0.174], ["Si", 0.6667, 0.6667, 0.174], ["Si", 0.8333, 0.0, 0.174], ["Si", 0.6667, 0.1667, 0.174], ["Si", 0.8333, 0.5, 0.174], ["Si", 0.0, 0.8333, 0.174], ["Si", 0.0, 0.3333, 0.174], ["C", 1.0, 0.5, 0.1884], ["C", 0.1667, 0.8333, 0.1884], ["C", 0.0, 0.0, 0.1884], ["C", 0.1667, 0.3333, 0.1884], ["C", 0.3333, 0.6667, 0.1884], ["C", 0.3333, 0.1667, 0.1884], ["C", 0.5, 0.5, 0.1884], ["C", 0.6667, 0.8333, 0.1884], ["C", 0.5, 1.0, 0.1884], ["C", 0.6667, 0.3333, 0.1884], ["C", 0.8333, 0.6667, 0.1884], ["C", 0.8333, 0.1667, 0.1884], ["Si", 1.0, 0.5, 0.232], ["Si", 0.1667, 0.8333, 0.232], ["Si", 0.0, 0.0, 0.232], ["Si", 0.1667, 0.3333, 0.232], ["Si", 0.3333, 0.6667, 0.232], ["Si", 0.3333, 0.1667, 0.232], ["Si", 0.5, 0.5, 0.232], ["Si", 0.6667, 0.8333, 0.232], ["Si", 0.5, 1.0, 0.232], ["Si", 0.6667, 0.3333, 0.232], ["Si", 0.8333, 0.6667, 0.232], ["Si", 0.8333, 0.1667, 0.232], ["C", 0.1667, 0.6667, 0.2465], ["C", 0.3333, 0.0, 0.2465], ["C", 0.1667, 0.1667, 0.2465], ["C", 0.3333, 0.5, 0.2465], ["C", 0.5, 0.8333, 0.2465], ["C", 0.5, 0.3333, 0.2465], ["C", 0.6667, 0.6667, 0.2465], ["C", 0.8333, 0.0, 0.2465], ["C", 0.6667, 0.1667, 0.2465], ["C", 0.8333, 0.5, 0.2465], ["C", 0.0, 0.8333, 0.2465], ["C", 0.0, 0.3333, 0.2465], ["H", 0.1667, 0.6667, 0.2712], ["H", 0.3333, 0.0, 0.2712], ["H", 0.1667, 0.1667, 0.2712], ["H", 0.3333, 0.5, 0.2712], ["H", 0.5, 0.8333, 0.2712], ["H", 0.5, 0.3333, 0.2712], ["H", 0.6667, 0.6667, 0.2712], ["H", 0.8333, 0.0, 0.2712], ["H", 0.6667, 0.1667, 0.2712], ["H", 0.8333, 0.5, 0.2712], ["H", 0.0, 0.8333, 0.2712], ["H", 0.0, 0.3333, 0.2712], ["Sc", 0.2839, 0.1822, 0.8686], ["O", 0.1123, 0.9696, 0.8573], ["O", 0.333, 0.159, 0.9628], ["O", 0.5085, 0.5109, 0.6703], ["Al", 0.5597, 0.6137, 0.8107], ["Sc", 0.8475, 0.8461, 0.7011], ["O", 0.1898, 0.234, 0.8321], ["O", 0.5041, 0.0234, 0.9657], ["Sc", 0.34, 0.338, 0.7465], ["O", 0.3148, 0.1717, 0.6699], ["O", 0.6497, 0.3699, 0.8924], ["O", 0.7872, 0.2431, 0.9098], ["O", 0.3551, 0.5231, 0.7305], ["O", 0.977, 0.6185, 0.7752], ["Al", 0.3441, 0.0164, 0.9405], ["O", 0.6015, 0.1047, 0.852], ["O", 0.3125, 0.9757, 0.7267], ["O", 0.8465, 0.0237, 0.7226], ["O", 0.0106, 0.0107, 0.6695], ["Al", 0.6565, 0.1645, 0.9405], ["O", 0.0232, 0.5032, 0.9609], ["O", 0.2091, 0.8495, 0.9612], ["O", 0.2569, 0.5123, 0.8448], ["O", 0.4661, 0.3873, 0.8545], ["O", 0.7923, 0.4643, 0.7288], ["O", 0.6028, 0.2565, 0.7868], ["O", 0.7688, 0.3948, 0.8403], ["Al", 0.1579, 0.1692, 0.6858], ["O", 0.1365, 0.6463, 0.7305], ["Al", 0.9547, 0.4888, 0.7429], ["Sc", 0.1938, 0.6485, 0.8641], ["O", 0.2236, 0.0349, 0.9121], ["O", 0.5095, 0.3199, 0.7289], ["O", 0.3562, 0.6695, 0.9633], ["Sc", 0.1667, 0.175, 0.9328], ["O", 0.3073, 0.1699, 0.7775], ["O", 0.846, 0.1879, 0.6698], ["Al", 0.0819, 0.878, 0.8921], ["O", 0.9844, 0.0636, 0.7844], ["O", 0.4112, 0.713, 0.9072], ["O", 0.722, 0.9558, 0.8913], ["O", 0.6479, 0.3177, 0.9601], ["O", 0.6343, 0.7731, 0.7903], ["Sc", 0.6754, 0.0175, 0.7009], ["Al", 0.3296, 0.023, 0.7659], ["Al", 0.1624, 0.8095, 0.7108], ["O", 0.812, 0.6462, 0.8611], ["O", 0.3478, 0.6682, 0.6699], ["Al", 0.8114, 0.93, 0.8012], ["O", 0.1584, 0.2017, 0.7248], ["O", 0.4943, 0.0606, 0.9142], ["O", 0.0065, 0.822, 0.7259], ["O", 0.8332, 0.679, 0.9625], ["O", 0.404, 0.4576, 0.7948], ["O", 0.3446, 0.3328, 0.9081], ["Al", 0.6736, 0.2996, 0.7489], ["O", 0.1428, 0.3141, 0.9617], ["Sc", 0.9869, 0.3253, 0.9278], ["Sc", 0.4932, 0.6695, 0.6994], ["Sc", 0.5233, 0.9241, 0.886], ["O", 0.6766, 0.8489, 0.6707], ["Sc", 0.8761, 0.6126, 0.8199], ["O", 0.8955, 0.8021, 0.7978], ["O", 0.1701, 0.8328, 0.6713], ["Sc", 0.1157, 0.0339, 0.8131], ["O", 0.8571, 0.3241, 0.7679], ["O", 0.6384, 0.3253, 0.6699], ["O", 0.5308, 0.8449, 0.7261], ["O", 0.4292, 0.9693, 0.7908], ["O", 0.6258, 0.1471, 0.7258], ["Sc", 0.7649, 0.2269, 0.8089], ["Al", 0.2224, 0.5446, 0.7483], ["O", 0.8298, 0.6747, 0.6701], ["Sc", 0.4722, 0.1478, 0.6976], ["Al", 0.5034, 0.6717, 0.9393], ["Al", 0.2283, 0.3975, 0.8127], ["O", 0.6728, 0.818, 0.9601], ["O", 0.859, 0.9605, 0.8421], ["Al", 0.6606, 0.4666, 0.8577], ["O", 0.6563, 0.5197, 0.8128], ["O", 0.9131, 0.8465, 0.9075], ["Al", 0.0036, 0.3495, 0.6841], ["O", 0.1415, 0.7539, 0.8985], ["O", 0.0883, 0.6636, 0.8287], ["Sc", 0.5295, 0.8656, 0.7705], ["O", 0.3699, 0.8448, 0.8523], ["O", 0.1445, 0.3869, 0.7764], ["O", 0.0008, 0.4953, 0.6682], ["O", 0.3, 0.6833, 0.7784], ["Sc", 0.6732, 0.5058, 0.6979], ["O", 0.162, 0.883, 0.7826], ["O", 0.023, 0.1734, 0.902], ["Sc", 0.5542, 0.4156, 0.9265], ["Al", 0.1652, 0.7167, 0.7919], ["Sc", 0.4684, 0.3059, 0.8085], ["Al", 0.439, 0.0055, 0.8309], ["Sc", 0.404, 0.527, 0.8771], ["O", 0.5147, 0.0164, 0.6698], ["Al", 0.9822, 0.7871, 0.7649], ["O", 0.3646, 0.1174, 0.834], ["O", 0.6788, 0.6753, 0.7191], ["O", 0.9922, 0.9939, 0.9624], ["Sc", 0.191, 0.6591, 0.9331], ["Sc", 0.9697, 0.1904, 0.7519], ["O", 0.1233, 0.4973, 0.9034], ["Al", 0.7409, 0.2707, 0.8718], ["O", 0.0278, 0.3808, 0.7236], ["O", 0.5915, 0.6154, 0.91], ["O", 0.8756, 0.2346, 0.8519], ["O", 0.7262, 0.0383, 0.7906], ["Al", 0.8844, 0.0947, 0.8712], ["O", 0.4972, 0.5154, 0.9629], ["O", 0.8126, 0.1745, 0.9628], ["Al", 0.8487, 0.8329, 0.9444], ["O", 0.1448, 0.3175, 0.6684], ["O", 0.5591, 0.6734, 0.8492], ["Sc", 0.7471, 0.7858, 0.8737]]}, "structure_after_r2scan": {"lattice_angstrom": [[9.228, 5.328, 0.0], [-9.228, 5.328, 0.0], [0.0, 0.0, 43.411]], "sites_fractional": [["Si", 0.9997, 0.5024, 0.6308], ["Si", 0.1666, 0.8314, 0.6337], ["Si", 0.9994, 0.9986, 0.6307], ["Si", 0.1648, 0.3335, 0.6292], ["Si", 0.3339, 0.6668, 0.6328], ["Si", 0.3311, 0.1675, 0.6307], ["Si", 0.4998, 0.5008, 0.6321], ["Si", 0.6668, 0.8347, 0.6318], ["Si", 0.5013, 0.0005, 0.6316], ["Si", 0.6617, 0.331, 0.632], ["Si", 0.8322, 0.6671, 0.6319], ["Si", 0.8337, 0.1696, 0.631], ["C", 0.1676, 0.6681, 0.6175], ["C", 0.3327, 0.0002, 0.6182], ["C", 0.1651, 0.1662, 0.6163], ["C", 0.3328, 0.4995, 0.6172], ["C", 0.5003, 0.8341, 0.6173], ["C", 0.4975, 0.3334, 0.6169], ["C", 0.6661, 0.668, 0.6172], ["C", 0.8336, 0.0014, 0.6174], ["C", 0.6667, 0.1675, 0.617], ["C", 0.8304, 0.4993, 0.6176], ["C", 0.0006, 0.8328, 0.6177], ["C", 0.9994, 0.3346, 0.6159], ["Si", 0.1671, 0.6673, 0.5739], ["Si", 0.3331, 0.9996, 0.574], ["Si", 0.1665, 0.1664, 0.5729], ["Si", 0.3334, 0.5001, 0.5736], ["Si", 0.5, 0.8333, 0.5738], ["Si", 0.4995, 0.3334, 0.5735], ["Si", 0.6664, 0.6669, 0.5737], ["Si", 0.833, 1.0, 0.5735], ["Si", 0.6668, 0.1669, 0.5735], ["Si", 0.8324, 0.4997, 0.5738], ["Si", 0.0001, 0.8328, 0.5738], ["Si", 0.9997, 0.3336, 0.5729], ["C", 0.1667, 0.5, 0.5589], ["C", 0.3333, 0.8333, 0.5589], ["C", 0.1667, 1.0, 0.5589], ["C", 0.3333, 0.3333, 0.5589], ["C", 0.5, 0.6667, 0.5589], ["C", 0.5, 0.1667, 0.5589], ["C", 0.6667, 0.5, 0.5589], ["C", 0.8333, 0.8333, 0.5589], ["C", 0.6667, 1.0, 0.5589], ["C", 0.8333, 0.3333, 0.5589], ["C", 0.0, 0.6667, 0.5589], ["C", 0.0, 0.1667, 0.5589], ["Si", 0.1667, 0.5, 0.5153], ["Si", 0.3333, 0.8333, 0.5153], ["Si", 0.1667, 1.0, 0.5153], ["Si", 0.3333, 0.3333, 0.5153], ["Si", 0.5, 0.6667, 0.5153], ["Si", 0.5, 0.1667, 0.5153], ["Si", 0.6667, 0.5, 0.5153], ["Si", 0.8333, 0.8333, 0.5153], ["Si", 0.6667, 1.0, 0.5153], ["Si", 0.8333, 0.3333, 0.5153], ["Si", 0.0, 0.6667, 0.5153], ["Si", 0.0, 0.1667, 0.5153], ["C", 0.1667, 0.6667, 0.5007], ["C", 0.3333, 0.0, 0.5007], ["C", 0.1667, 0.1667, 0.5007], ["C", 0.3333, 0.5, 0.5007], ["C", 0.5, 0.8333, 0.5007], ["C", 0.5, 0.3333, 0.5007], ["C", 0.6667, 0.6667, 0.5007], ["C", 0.8333, 0.0, 0.5007], ["C", 0.6667, 0.1667, 0.5007], ["C", 0.8333, 0.5, 0.5007], ["C", 0.0, 0.8333, 0.5007], ["C", 0.0, 0.3333, 0.5007], ["Si", 0.1667, 0.6667, 0.4573], ["Si", 0.3333, 0.0, 0.4573], ["Si", 0.1667, 0.1667, 0.4573], ["Si", 0.3333, 0.5, 0.4573], ["Si", 0.5, 0.8333, 0.4573], ["Si", 0.5, 0.3333, 0.4573], ["Si", 0.6667, 0.6667, 0.4573], ["Si", 0.8333, 0.0, 0.4573], ["Si", 0.6667, 0.1667, 0.4573], ["Si", 0.8333, 0.5, 0.4573], ["Si", 0.0, 0.8333, 0.4573], ["Si", 0.0, 0.3333, 0.4573], ["C", 1.0, 0.5, 0.4429], ["C", 0.1667, 0.8333, 0.4429], ["C", 0.0, 0.0, 0.4429], ["C", 0.1667, 0.3333, 0.4429], ["C", 0.3333, 0.6667, 0.4429], ["C", 0.3333, 0.1667, 0.4429], ["C", 0.5, 0.5, 0.4429], ["C", 0.6667, 0.8333, 0.4429], ["C", 0.5, 1.0, 0.4429], ["C", 0.6667, 0.3333, 0.4429], ["C", 0.8333, 0.6667, 0.4429], ["C", 0.8333, 0.1667, 0.4429], ["Si", 1.0, 0.5, 0.3993], ["Si", 0.1667, 0.8333, 0.3993], ["Si", 0.0, 0.0, 0.3993], ["Si", 0.1667, 0.3333, 0.3993], ["Si", 0.3333, 0.6667, 0.3993], ["Si", 0.3333, 0.1667, 0.3993], ["Si", 0.5, 0.5, 0.3993], ["Si", 0.6667, 0.8333, 0.3993], ["Si", 0.5, 1.0, 0.3993], ["Si", 0.6667, 0.3333, 0.3993], ["Si", 0.8333, 0.6667, 0.3993], ["Si", 0.8333, 0.1667, 0.3993], ["C", 0.1667, 0.6667, 0.3847], ["C", 0.3333, 0.0, 0.3847], ["C", 0.1667, 0.1667, 0.3847], ["C", 0.3333, 0.5, 0.3847], ["C", 0.5, 0.8333, 0.3847], ["C", 0.5, 0.3333, 0.3847], ["C", 0.6667, 0.6667, 0.3847], ["C", 0.8333, 0.0, 0.3847], ["C", 0.6667, 0.1667, 0.3847], ["C", 0.8333, 0.5, 0.3847], ["C", 0.0, 0.8333, 0.3847], ["C", 0.0, 0.3333, 0.3847], ["H", 0.1667, 0.6667, 0.3601], ["H", 0.3333, 0.0, 0.3601], ["H", 0.1667, 0.1667, 0.3601], ["H", 0.3333, 0.5, 0.3601], ["H", 0.5, 0.8333, 0.3601], ["H", 0.5, 0.3333, 0.3601], ["H", 0.6667, 0.6667, 0.3601], ["H", 0.8333, 0.0, 0.3601], ["H", 0.6667, 0.1667, 0.3601], ["H", 0.8333, 0.5, 0.3601], ["H", 0.0, 0.8333, 0.3601], ["H", 0.0, 0.3333, 0.3601], ["Si", 0.0025, 0.4982, 0.9983], ["Si", 0.1739, 0.8347, 0.999], ["Si", 0.0003, 0.9984, 0.0002], ["Si", 0.1617, 0.3294, 0.9991], ["Si", 0.3367, 0.665, 0.0006], ["Si", 0.3342, 0.1654, 0.0005], ["Si", 0.4981, 0.5003, 0.0002], ["Si", 0.6676, 0.8305, 0.9994], ["Si", 0.5012, 0.002, 0.0024], ["Si", 0.6639, 0.3305, 0.9984], ["Si", 0.8337, 0.6652, 0.9994], ["Si", 0.8293, 0.1663, 1.0], ["C", 0.1685, 0.6659, 0.0134], ["C", 0.3336, 0.0, 0.0155], ["C", 0.1667, 0.1655, 0.0139], ["C", 0.3301, 0.4961, 0.0144], ["C", 0.5028, 0.8333, 0.0141], ["C", 0.5001, 0.3339, 0.0136], ["C", 0.6667, 0.6655, 0.0146], ["C", 0.8326, 0.9989, 0.0135], ["C", 0.6667, 0.1683, 0.0155], ["C", 0.8335, 0.4976, 0.0124], ["C", 0.0033, 0.8322, 0.0135], ["C", 0.9982, 0.3314, 0.0141], ["Si", 0.1667, 0.6664, 0.0575], ["Si", 0.3328, 0.9999, 0.0584], ["Si", 0.1666, 0.1665, 0.0578], ["Si", 0.3322, 0.4988, 0.0579], ["Si", 0.5009, 0.8332, 0.058], ["Si", 0.5003, 0.3335, 0.0577], ["Si", 0.6666, 0.6666, 0.0579], ["Si", 0.8327, 0.9995, 0.0577], ["Si", 0.667, 0.1677, 0.0583], ["Si", 0.8332, 0.4991, 0.0571], ["Si", 0.001, 0.8331, 0.0575], ["Si", 0.9996, 0.3331, 0.0577], ["C", 0.1667, 0.5, 0.0724], ["C", 0.3333, 0.8333, 0.0724], ["C", 0.1667, 1.0, 0.0724], ["C", 0.3333, 0.3333, 0.0724], ["C", 0.5, 0.6667, 0.0724], ["C", 0.5, 0.1667, 0.0724], ["C", 0.6667, 0.5, 0.0724], ["C", 0.8333, 0.8333, 0.0724], ["C", 0.6667, 1.0, 0.0724], ["C", 0.8333, 0.3333, 0.0724], ["C", 0.0, 0.6667, 0.0724], ["C", 0.0, 0.1667, 0.0724], ["Si", 0.1667, 0.5, 0.116], ["Si", 0.3333, 0.8333, 0.116], ["Si", 0.1667, 1.0, 0.116], ["Si", 0.3333, 0.3333, 0.116], ["Si", 0.5, 0.6667, 0.116], ["Si", 0.5, 0.1667, 0.116], ["Si", 0.6667, 0.5, 0.116], ["Si", 0.8333, 0.8333, 0.116], ["Si", 0.6667, 1.0, 0.116], ["Si", 0.8333, 0.3333, 0.116], ["Si", 0.0, 0.6667, 0.116], ["Si", 0.0, 0.1667, 0.116], ["C", 0.1667, 0.6667, 0.1305], ["C", 0.3333, 0.0, 0.1305], ["C", 0.1667, 0.1667, 0.1305], ["C", 0.3333, 0.5, 0.1305], ["C", 0.5, 0.8333, 0.1305], ["C", 0.5, 0.3333, 0.1305], ["C", 0.6667, 0.6667, 0.1305], ["C", 0.8333, 0.0, 0.1305], ["C", 0.6667, 0.1667, 0.1305], ["C", 0.8333, 0.5, 0.1305], ["C", 0.0, 0.8333, 0.1305], ["C", 0.0, 0.3333, 0.1305], ["Si", 0.1667, 0.6667, 0.174], ["Si", 0.3333, 0.0, 0.174], ["Si", 0.1667, 0.1667, 0.174], ["Si", 0.3333, 0.5, 0.174], ["Si", 0.5, 0.8333, 0.174], ["Si", 0.5, 0.3333, 0.174], ["Si", 0.6667, 0.6667, 0.174], ["Si", 0.8333, 0.0, 0.174], ["Si", 0.6667, 0.1667, 0.174], ["Si", 0.8333, 0.5, 0.174], ["Si", 0.0, 0.8333, 0.174], ["Si", 0.0, 0.3333, 0.174], ["C", 1.0, 0.5, 0.1884], ["C", 0.1667, 0.8333, 0.1884], ["C", 0.0, 0.0, 0.1884], ["C", 0.1667, 0.3333, 0.1884], ["C", 0.3333, 0.6667, 0.1884], ["C", 0.3333, 0.1667, 0.1884], ["C", 0.5, 0.5, 0.1884], ["C", 0.6667, 0.8333, 0.1884], ["C", 0.5, 1.0, 0.1884], ["C", 0.6667, 0.3333, 0.1884], ["C", 0.8333, 0.6667, 0.1884], ["C", 0.8333, 0.1667, 0.1884], ["Si", 1.0, 0.5, 0.232], ["Si", 0.1667, 0.8333, 0.232], ["Si", 0.0, 0.0, 0.232], ["Si", 0.1667, 0.3333, 0.232], ["Si", 0.3333, 0.6667, 0.232], ["Si", 0.3333, 0.1667, 0.232], ["Si", 0.5, 0.5, 0.232], ["Si", 0.6667, 0.8333, 0.232], ["Si", 0.5, 1.0, 0.232], ["Si", 0.6667, 0.3333, 0.232], ["Si", 0.8333, 0.6667, 0.232], ["Si", 0.8333, 0.1667, 0.232], ["C", 0.1667, 0.6667, 0.2465], ["C", 0.3333, 0.0, 0.2465], ["C", 0.1667, 0.1667, 0.2465], ["C", 0.3333, 0.5, 0.2465], ["C", 0.5, 0.8333, 0.2465], ["C", 0.5, 0.3333, 0.2465], ["C", 0.6667, 0.6667, 0.2465], ["C", 0.8333, 0.0, 0.2465], ["C", 0.6667, 0.1667, 0.2465], ["C", 0.8333, 0.5, 0.2465], ["C", 0.0, 0.8333, 0.2465], ["C", 0.0, 0.3333, 0.2465], ["H", 0.1667, 0.6667, 0.2712], ["H", 0.3333, 0.0, 0.2712], ["H", 0.1667, 0.1667, 0.2712], ["H", 0.3333, 0.5, 0.2712], ["H", 0.5, 0.8333, 0.2712], ["H", 0.5, 0.3333, 0.2712], ["H", 0.6667, 0.6667, 0.2712], ["H", 0.8333, 0.0, 0.2712], ["H", 0.6667, 0.1667, 0.2712], ["H", 0.8333, 0.5, 0.2712], ["H", 0.0, 0.8333, 0.2712], ["H", 0.0, 0.3333, 0.2712], ["Sc", 0.2831, 0.1723, 0.8685], ["O", 0.1107, 0.9608, 0.8573], ["O", 0.332, 0.156, 0.9623], ["O", 0.5082, 0.5065, 0.6698], ["Al", 0.5607, 0.6042, 0.8102], ["Sc", 0.8481, 0.8402, 0.7005], ["O", 0.1908, 0.2253, 0.8317], ["O", 0.5026, 0.0197, 0.9652], ["Sc", 0.3391, 0.3304, 0.7467], ["O", 0.3142, 0.1683, 0.6695], ["O", 0.6468, 0.3623, 0.8925], ["O", 0.7838, 0.2345, 0.9095], ["O", 0.3534, 0.5137, 0.7295], ["O", 0.977, 0.6088, 0.7752], ["Al", 0.3429, 0.0123, 0.9406], ["O", 0.598, 0.0946, 0.8518], ["O", 0.3107, 0.9683, 0.7263], ["O", 0.847, 0.019, 0.7218], ["O", 0.0102, 0.007, 0.6691], ["Al", 0.6545, 0.1605, 0.9406], ["O", 0.0202, 0.4985, 0.9606], ["O", 0.2071, 0.8454, 0.961], ["O", 0.2576, 0.5036, 0.8445], ["O", 0.4651, 0.3775, 0.854], ["O", 0.7914, 0.4561, 0.7284], ["O", 0.6006, 0.2458, 0.7863], ["O", 0.765, 0.3845, 0.8401], ["Al", 0.1573, 0.1647, 0.6855], ["O", 0.1346, 0.6376, 0.7297], ["Al", 0.9527, 0.4799, 0.743], ["Sc", 0.193, 0.6393, 0.8642], ["O", 0.2209, 0.0275, 0.9121], ["O", 0.5085, 0.3137, 0.7284], ["O", 0.3552, 0.6665, 0.9628], ["Sc", 0.1649, 0.1693, 0.933], ["O", 0.3068, 0.1608, 0.7771], ["O", 0.8451, 0.1842, 0.6694], ["Al", 0.0795, 0.8704, 0.8923], ["O", 0.9833, 0.0519, 0.784], ["O", 0.4099, 0.705, 0.9065], ["O", 0.7188, 0.9474, 0.8911], ["O", 0.6472, 0.3144, 0.9599], ["O", 0.6344, 0.7634, 0.7898], ["Sc", 0.6742, 0.0114, 0.7003], ["Al", 0.3277, 0.0131, 0.7656], ["Al", 0.1604, 0.8017, 0.7105], ["O", 0.8111, 0.6381, 0.8612], ["O", 0.3472, 0.6653, 0.6695], ["Al", 0.81, 0.9203, 0.8011], ["O", 0.1581, 0.1941, 0.7245], ["O", 0.4911, 0.0568, 0.9137], ["O", 0.0039, 0.8117, 0.7259], ["O", 0.8316, 0.6765, 0.9622], ["O", 0.4045, 0.4483, 0.7945], ["O", 0.3439, 0.3243, 0.9075], ["Al", 0.6716, 0.292, 0.7485], ["O", 0.1426, 0.3108, 0.9613], ["Sc", 0.9839, 0.3183, 0.9281], ["Sc", 0.4912, 0.6632, 0.6988], ["Sc", 0.5205, 0.9176, 0.8863], ["O", 0.6757, 0.844, 0.6703], ["Sc", 0.8761, 0.6045, 0.8202], ["O", 0.8938, 0.7911, 0.7978], ["O", 0.1679, 0.8289, 0.671], ["Sc", 0.117, 0.0257, 0.8129], ["O", 0.8554, 0.3141, 0.7675], ["O", 0.637, 0.3209, 0.6695], ["O", 0.5311, 0.8388, 0.7258], ["O", 0.4272, 0.9591, 0.7905], ["O", 0.6245, 0.1413, 0.7249], ["Sc", 0.7624, 0.2165, 0.8084], ["Al", 0.2201, 0.5339, 0.7476], ["O", 0.828, 0.6695, 0.6696], ["Sc", 0.4704, 0.1417, 0.6971], ["Al", 0.5019, 0.6664, 0.9392], ["Al", 0.2291, 0.389, 0.8125], ["O", 0.6715, 0.815, 0.9596], ["O", 0.8553, 0.9508, 0.8421], ["Al", 0.6595, 0.4585, 0.8578], ["O", 0.6568, 0.5105, 0.8125], ["O", 0.9112, 0.8405, 0.9074], ["Al", 0.0024, 0.3448, 0.6841], ["O", 0.1406, 0.7471, 0.8981], ["O", 0.0884, 0.6533, 0.8286], ["Sc", 0.528, 0.8555, 0.7703], ["O", 0.37, 0.8342, 0.852], ["O", 0.1468, 0.3773, 0.7759], ["O", 0.0004, 0.4903, 0.668], ["O", 0.2983, 0.6731, 0.7775], ["Sc", 0.6725, 0.5, 0.6976], ["O", 0.1609, 0.8729, 0.7822], ["O", 0.0198, 0.1658, 0.902], ["Sc", 0.5524, 0.4086, 0.9268], ["Al", 0.1656, 0.7077, 0.7919], ["Sc", 0.4683, 0.2963, 0.8085], ["Al", 0.4362, 0.9944, 0.8307], ["Sc", 0.4037, 0.5172, 0.8769], ["O", 0.5137, 0.012, 0.6694], ["Al", 0.9808, 0.7766, 0.7649], ["O", 0.3613, 0.1058, 0.8335], ["O", 0.6784, 0.6704, 0.7184], ["O", 0.9912, 0.9909, 0.962], ["Sc", 0.1874, 0.6526, 0.9333], ["Sc", 0.9695, 0.1802, 0.7517], ["O", 0.1215, 0.4903, 0.9036], ["Al", 0.7377, 0.2611, 0.8716], ["O", 0.0285, 0.374, 0.7236], ["O", 0.5892, 0.6083, 0.9096], ["O", 0.872, 0.2246, 0.8516], ["O", 0.7255, 0.0287, 0.7901], ["Al", 0.8818, 0.0861, 0.8713], ["O", 0.4947, 0.5111, 0.9625], ["O", 0.8107, 0.1707, 0.9625], ["Al", 0.8473, 0.8303, 0.9443], ["O", 0.1433, 0.3126, 0.6681], ["O", 0.5596, 0.6619, 0.8487], ["Sc", 0.7449, 0.777, 0.8736]]}, "definitions": "The barrier for holes is the channel's valence edge less the insulator's, and that for electrons is the insulator's conduction edge less the channel's. By our own rule, the glass's valence edge passes over one filled level for every 20 anions, which in oxides usually puts it 0.2 to 0.7 eV under the highest, and with nitrogen can put it further. Its conduction edge passes over up to as many empty levels that are spread over fewer than ten atoms.", "notes_on_the_results": {"known_limit": "Against 12 measured cases on GaN and SiC, ten of this method's conduction edges were within about 0.8 eV, as often high as low. MgO's was about 3 eV too low, and that of an oxide of Al and Ti 1.5 eV too high. So a change in the barrier for electrons between insulators was no better than predicting none. "}, "run_times": ["r²SCAN and HSE06 on the channel's crystal (8 atoms): 8 s on 16 vCPUs (Intel Xeon).", "melt, quench and vibrations of the glass with PET-MAD, 6 runs (115 atoms): 2,733 to 3,621 s each on 4 vCPUs (AMD EPYC).", "r²SCAN relaxation of the glass in the DFT code, 6 runs (115 atoms): 91 to 997 s each on 16 vCPUs (AMD EPYC, Intel Xeon).", "levels of the glass in the DFT code, once with HSE06 and twice with dielectric-dependent PBE0, 6 runs (115 atoms): 231 to 349 s each on 16 vCPUs (AMD EPYC, Intel Xeon).", "melt and quench of the insulator on the channel with PET-MAD, 10 runs (285 atoms): 828 to 1,966 s each on 16 vCPUs (AMD EPYC, Intel Xeon).", "r²SCAN relaxation of the stack in the DFT code, 10 runs (381 atoms): 165 to 398 s each on 16 vCPUs (AMD EPYC)."]}